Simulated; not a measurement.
{"formula": "Rb3PtH5", "space_group": "P4/mbm", "property": "electronic permittivity and Born charges", "method": {"name": "HSE06 perturbation theory, with the ions held, on the structure from r²SCAN", "program": "dft", "known_error": "In our tests of HSE06 on 19 crystals without moments, the electronic permittivity was typically 2% from the measured one, and at worst 35% too low."}, "notes": ["The indices and the reflectance, at normal incidence, hold well below the gap and above the vibrations, and the polarisability is by Clausius and Mossotti's relation. A single permittivity is a mean over directions, and the single index and the reflectance follow from the mean electronic permittivity. The principal indices are listed lowest first, and the birefringence is their spread.", "Tensors have x along a and y in the plane of a and b, and a Born tensor is that of the atom at its site's listed position, with a row for each direction of the field. An element's sites are numbered in the structure's order.", "The structure's stability wasn't tested in HSE06.", "The values leave out spin–orbit coupling.", "The remaining notes are on the crystal's structure and ground state.", "The gap in r²SCAN is typically 20 to 30% too narrow, by our tests."], "caution": "Some of these results are doubtful; see the notes after them.", "structure": {"cell": {"a": 7.733, "c": 5.961}, "sites": [["Rb", "2a", 0, 0, 0], ["Rb", "4h", 0.184, 0.684, 0.5], ["Pt", "2d", 0, 0.5, 0], ["H", "2b", 0, 0, 0.5], ["H", "8k", 0.3921, 0.8921, 0.1928]], "relaxed_in": "r²SCAN", "starting_structure": "a calculated one from the Materials Project"}, "values": {"electronic_permittivity": 2.95, "refractive_index": 1.72, "principal_refractive_indices": [1.704, 1.704, 1.748], "birefringence": 0.044, "reflectance_below_the_gap": 0.07, "electronic_polarisability_Å3_per_formula_unit": 16.8, "electronic_permittivity_tensor": [[2.9, 0, 0], [0, 2.9, 0], [0, 0, 3.06]], "born_charges_e": [{"site": "Rb1", "mean": 1.17, "tensor": [[1.26, -0.01, 0], [0.01, 1.26, 0], [0, 0, 0.98]]}, {"site": "Rb2", "mean": 1.11, "tensor": [[1.04, 0.13, 0], [0.13, 1.04, 0], [0, 0, 1.26]]}, {"site": "Pt", "mean": -0.71, "tensor": [[-0.99, -0.84, 0], [-0.84, -0.99, 0], [0, 0, -0.16]]}, {"site": "H1", "mean": -1.03, "tensor": [[-1.01, 0.07, 0], [-0.07, -1.01, 0], [0, 0, -1.07]]}, {"site": "H2", "mean": -0.41, "tensor": [[-0.33, -0.19, 0.42], [-0.19, -0.33, 0.42], [0.43, 0.43, -0.57]]}]}, "ground_state": {"method": "r²SCAN", "program": "dft", "energy_above_hull_meV_per_atom": 4, "magnetic_order": "none"}, "notes_on_the_results": {"notes": ["Those differ slightly, which adds to the error of any difference between the runs, and can by itself fail a check.", "The field's k-mesh was a little too coarse. So HSE06's response is corrected by two thirds of the change that r²SCAN shows from that mesh to a converged one, since HSE06's electronic permittivity changed by about that share in our tests. Uncorrected, the mean electronic permittivity is 2.93."]}, "run_times": {"this_property": ["HSE06 single point (18 atoms, 8 k-points): 10 s on 16 vCPUs (AMD EPYC).", "HSE06 DFPT permittivity and Born charges with their ground state (18 atoms, 8 k-points): 3.6 min on 16 vCPUs (AMD EPYC).", "r²SCAN DFPT permittivity and Born charges with their ground state (18 atoms, 8 k-points): 87 s on 4 vCPUs (Intel Xeon).", "r²SCAN DFPT permittivity and Born charges with their ground state (18 atoms, 36 k-points, further k-points of its own for the field's response): 13 s on 16 vCPUs (AMD EPYC).", "Together these used 70 vCPU-minutes."]}}